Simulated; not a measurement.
{"material": "amorphous SiO₂/largely crystalline HfO₂ with an oxide layer of 75% In and 25% La", "family": "dipole layers between amorphous silica and largely crystalline hafnia", "design": {"dopant": "La", "codopant": "In", "share": 75}, "added_cations_1e14_per_cm2": {"In": 5.44, "La": 1.81}, "method": "Learned potentials made this structure. NEP89 quenched the two films, and PET-MAD relaxed them, and then, with every mass set to 25 u, melted the middle of the stack at 5000 K, held it at 3200 K for 4.5 ps, cooled it to 1400 K in 9 ps and then to 100 K, and relaxed it. r²SCAN at 500 eV (PAW, Γ point, dipole correction) then relaxed it for up to 12 steps, towards 0.12 eV/Å. Atoms tagged 0 stayed where the potentials put them, and those tagged 2 moved as one body. The undoped stacks' and crystalline oxides' values were calculated beforehand in the DFT code, with the same PAW files. A threshold shift is the vacuum step of a blank, which is the same stack with a layer of HfO₂, less this stack's.", "check_against_measurements": "This method missed its check: for six elements, differences between mean shifts were 0.32 V off, where 0.25 was allowed and predicting no change gives 0.44. That supports a large change's direction, and not its size. The other quantities are unchecked. No measured shift was compared for In.", "limits": "There is no silicon channel, gate metal or fixed charge, and the layer was put at the interface by hand. The potentials have no explicit long-range electrostatics. PET-MAD's energies favour large dipoles more than r²SCAN's do, so it probably exaggerates differences between layers. The slab's free faces can set its gap. The melt's height is fixed by an assumed volume for each oxide, which the added thickness mostly repeats.", "note": "This is one small glass. Its step scatters from glass to glass by 0.6 to 1.2 V, depending on the layer, so only the mean of many is a prediction. A state's shares are as the DFT code divides it among the atoms, and another division would give other shares.", "zero_of_the_shifts": "The blank only adds HfO₂ to HfO₂, which should shift nothing, yet its vacuum step lies 0.26 ± 0.05 V from that of the stack with no layer, for an unknown cause. So the zero of these shifts is unsure by about that much, and those from the blank were mostly more negative than the measured ones. This layer's mean shift is negative from the blank and positive from the stack with no layer, so the calculation doesn't show which way it moves a threshold.", "threshold_shift_of_all_cells_V": {"mean": -0.252, "standard_error": 0.069, "cells": 127, "mean_from_the_stack_with_no_layer": 0.016}, "r2SCAN": {"vacuum_step_hafnia_less_silica_eV": -2.005, "slab_gap_eV": 3.309, "highest_filled_state_shares": {"O": 0.95, "Si": 0.04, "Hf": 0.0, "In": 0.01, "La": 0.0}, "lowest_empty_state_shares": {"O": 0.57, "Si": 0.04, "Hf": 0.05, "In": 0.33, "La": 0.02}, "threshold_shift_V": 0.666, "largest_force_left_eV_per_angstrom": 0.111, "dopants": {"In": {"effective_coordination_number": 4.35, "oxygen_bond_angstrom": 2.088, "share_of_its_oxygens_on_Si": 0.59, "share_of_its_oxygens_on_Hf": 0.36}, "La": {"effective_coordination_number": 5.81, "oxygen_bond_angstrom": 2.476, "share_of_its_oxygens_on_Si": 0.54, "share_of_its_oxygens_on_Hf": 0.46}}, "Si_O_Si_bridges": 38, "oxygens_on_one_Si": 20, "O_O_bonds": 0}, "structure_from_the_learned_potentials": {"cell_angstrom": [10.5, 10.5, 29.0], "elements": "O Si O O O O Si O O O Si O O O Si O O Si O Si O Si O O O Si O Si Si O Si Si O O O O Si O O O O O Si O O O O O Si Si Si Si O O O O O O O O Si O O Si Si Si O O Si O Si O Hf O O O Hf Hf Hf O O O Hf Hf O O O Hf Hf O O Hf O O O O Hf O O Hf Hf Hf O O O O O O Hf O Hf O O O O O Hf O Hf Hf O Hf O Hf O O O O O O Hf O Hf O O O O O Hf Hf O O O O O O O In O In In In La La O In O O O In O O O O", "tags": "10101111011001011011101010001011110111000010000100101010010000010110110022222221112212211212111112211222112221112121212121212121221122121211121111111111111111111111", "positions_angstrom": [[5.988, 2.234, 16.351], [9.276, 6.598, 8.794], [8.613, 0.712, 14.259], [2.996, 5.014, 5.077], [6.562, 2.021, 11.393], [4.954, 8.851, 11.02], [2.526, 4.275, 15.107], [7.596, 7.977, 15.982], [1.563, 6.036, 6.808], [8.895, 5.886, 10.253], [1.86, 9.644, 12.916], [9.256, 2.443, 7.362], [2.486, 1.594, 8.802], [6.311, 3.332, 13.953], [8.118, 1.306, 7.251], [8.49, 0.413, 10.996], [4.592, 3.569, 11.982], [5.619, 5.34, 8.348], [1.697, 0.767, 13.125], [3.543, 8.758, 10.228], [9.796, 4.122, 12.161], [3.418, 9.474, 7.331], [8.55, 3.095, 10.121], [8.483, 7.932, 8.276], [5.553, 9.674, 16.375], [4.455, 5.193, 5.78], [5.246, 6.572, 5.418], [1.819, 4.564, 6.145], [5.643, 3.562, 15.418], [4.248, 5.209, 7.438], [6.172, 8.508, 15.409], [1.933, 3.063, 9.47], [1.511, 4.104, 18.671], [3.006, 5.75, 11.69], [0.328, 7.123, 8.741], [3.277, 7.246, 9.657], [10.156, 7.621, 13.627], [2.844, 4.424, 9.438], [0.644, 3.569, 8.649], [4.739, 2.2, 7.494], [10.146, 8.079, 6.367], [4.772, 8.794, 6.756], [9.151, 8.019, 16.442], [6.522, 4.073, 7.829], [7.016, 1.912, 6.217], [3.622, 9.763, 8.934], [6.17, 6.789, 7.876], [0.588, 6.479, 13.128], [5.922, 2.996, 6.738], [5.887, 7.631, 6.503], [7.733, 1.662, 10.267], [8.675, 8.676, 6.85], [6.427, 9.147, 13.921], [8.685, 10.321, 6.899], [3.006, 9.047, 13.972], [0.257, 4.085, 6.042], [2.465, 3.141, 6.666], [6.06, 4.89, 16.248], [2.119, 8.528, 7.184], [7.323, 1.287, 8.665], [10.026, 3.853, 7.495], [3.101, 0.407, 6.598], [5.366, 3.873, 5.478], [6.138, 3.363, 12.285], [0.922, 7.451, 7.247], [8.624, 4.45, 11.065], [7.186, 4.53, 11.828], [9.201, 5.213, 7.895], [3.566, 5.694, 10.204], [5.165, 5.419, 9.884], [3.167, 1.871, 7.346], [7.318, 8.254, 6.013], [9.77, 2.458, 22.393], [8.416, 9.461, 23.854], [3.165, 5.957, 23.864], [8.415, 5.957, 23.855], [9.783, 5.956, 22.386], [7.114, 4.205, 23.492], [9.783, 9.459, 22.385], [9.418, 6.029, 20.221], [1.834, 6.997, 17.806], [7.054, 9.542, 20.094], [1.868, 7.707, 23.493], [7.12, 7.708, 23.485], [1.312, 3.754, 16.025], [8.357, 0.721, 21.903], [5.966, 2.46, 23.921], [0.364, 2.736, 17.509], [8.312, 7.889, 19.781], [3.107, 4.2, 21.912], [2.345, 9.38, 16.57], [1.861, 0.709, 23.5], [9.334, 2.628, 16.064], [4.302, 9.353, 20.184], [4.249, 7.65, 17.99], [7.218, 0.288, 18.015], [3.102, 7.572, 16.183], [0.713, 2.458, 23.923], [5.636, 4.205, 22.108], [3.051, 0.588, 19.798], [3.097, 4.389, 19.824], [4.531, 5.958, 22.391], [0.387, 4.205, 22.11], [5.975, 5.963, 23.913], [1.857, 9.423, 19.329], [9.559, 2.417, 20.352], [3.12, 7.71, 21.909], [5.635, 0.712, 22.109], [4.519, 2.459, 22.4], [9.708, 1.062, 18.163], [0.802, 10.236, 17.631], [4.287, 6.049, 20.168], [5.976, 9.456, 23.915], [1.678, 1.425, 18.671], [5.646, 7.709, 22.097], [6.736, 7.622, 18.505], [7.114, 0.71, 23.492], [7.138, 2.403, 19.612], [4.53, 9.459, 22.393], [5.723, 9.432, 18.534], [3.157, 2.46, 23.881], [2.921, 7.663, 19.648], [8.358, 4.199, 21.904], [8.385, 4.042, 19.808], [0.724, 5.961, 23.917], [4.357, 4.268, 18.232], [3.164, 9.461, 23.865], [4.017, 2.494, 20.226], [0.387, 0.712, 22.11], [3.106, 0.721, 21.914], [5.627, 5.892, 17.938], [9.614, 9.553, 16.653], [1.862, 4.205, 23.5], [8.407, 2.46, 23.872], [10.056, 7.377, 15.277], [0.398, 7.708, 22.1], [9.416, 7.314, 17.925], [8.37, 7.71, 21.899], [8.411, 0.709, 19.72], [0.385, 5.849, 18.669], [9.575, 9.423, 20.14], [0.723, 9.455, 23.916], [4.403, 0.648, 18.276], [2.025, 3.688, 13.642], [6.844, 5.078, 19.181], [1.698, 6.104, 20.194], [1.662, 2.835, 11.054], [3.15, 2.236, 12.436], [8.717, 7.901, 12.969], [8.146, 0.942, 16.297], [4.745, 9.571, 12.847], [1.214, 4.924, 12.053], [3.605, 0.727, 15.73], [10.37, 2.273, 14.098], [9.58, 4.29, 18.211], [5.489, 2.483, 18.436], [0.402, 9.088, 13.322], [5.014, 7.384, 15.456], [1.151, 1.149, 16.208], [8.269, 9.859, 12.753], [2.426, 9.309, 11.387], [4.413, 0.977, 13.553], [3.954, 3.431, 15.335], [2.72, 5.843, 15.298]]}, "structure_after_r2SCAN": {"cell_angstrom": [10.5, 10.5, 29.0], "elements": "O Si O O O O Si O O O Si O O O Si O O Si O Si O Si O O O Si O Si Si O Si Si O O O O Si O O O O O Si O O O O O Si Si Si Si O O O O O O O O Si O O Si Si Si O O Si O Si O Hf O O O Hf Hf Hf O O O Hf Hf O O O Hf Hf O O Hf O O O O Hf O O Hf Hf Hf O O O O O O Hf O Hf O O O O O Hf O Hf Hf O Hf O Hf O O O O O O Hf O Hf O O O O O Hf Hf O O O O O O O In O In In In La La O In O O O In O O O O", "tags": "10101111011001011011101010001011110111000010000100101010010000010110110022222221112212211212111112211222112221112121212121212121221122121211121111111111111111111111", "positions_angstrom": [[6.043, 2.385, 16.089], [9.276, 6.598, 8.794], [8.491, 0.773, 13.969], [2.996, 5.014, 5.077], [6.665, 1.972, 11.307], [4.971, 8.709, 10.908], [2.602, 4.422, 14.894], [7.654, 8.083, 15.672], [1.563, 6.036, 6.808], [8.915, 5.923, 10.243], [1.9, 9.614, 12.801], [9.256, 2.443, 7.362], [2.486, 1.594, 8.802], [6.358, 3.351, 13.709], [8.118, 1.306, 7.251], [8.702, 0.49, 10.888], [4.634, 3.503, 11.697], [5.619, 5.34, 8.348], [1.854, 0.736, 13.01], [3.545, 8.672, 10.15], [9.791, 4.175, 12.116], [3.418, 9.474, 7.331], [8.634, 3.125, 10.046], [8.483, 7.932, 8.276], [5.539, 9.778, 16.0], [4.455, 5.193, 5.78], [5.246, 6.572, 5.418], [1.819, 4.564, 6.145], [5.707, 3.691, 15.134], [4.248, 5.209, 7.438], [6.209, 8.557, 15.144], [1.923, 3.045, 9.452], [1.371, 4.233, 18.526], [3.08, 5.698, 11.681], [0.328, 7.123, 8.741], [3.235, 7.177, 9.58], [10.188, 7.685, 13.359], [2.86, 4.38, 9.431], [0.644, 3.569, 8.649], [4.739, 2.2, 7.494], [10.146, 8.079, 6.367], [4.772, 8.794, 6.756], [9.208, 8.133, 16.088], [6.522, 4.073, 7.829], [7.016, 1.912, 6.217], [3.622, 9.763, 8.934], [6.17, 6.789, 7.876], [0.691, 6.694, 12.704], [5.922, 2.996, 6.738], [5.887, 7.631, 6.503], [7.845, 1.684, 10.196], [8.675, 8.676, 6.85], [6.431, 9.077, 13.617], [8.685, 10.321, 6.899], [3.061, 8.971, 13.821], [0.257, 4.085, 6.042], [2.465, 3.141, 6.666], [6.172, 5.008, 15.91], [2.119, 8.528, 7.184], [7.323, 1.287, 8.665], [10.026, 3.853, 7.495], [3.101, 0.407, 6.598], [5.366, 3.873, 5.478], [6.164, 3.343, 12.075], [0.922, 7.451, 7.247], [8.646, 4.477, 10.994], [7.165, 4.542, 11.631], [9.201, 5.213, 7.895], [3.584, 5.658, 10.182], [5.179, 5.428, 9.877], [3.167, 1.871, 7.346], [7.318, 8.254, 6.013], [9.74, 2.686, 21.982], [8.385, 9.69, 23.442], [3.134, 6.186, 23.452], [8.384, 6.186, 23.444], [9.752, 6.185, 21.975], [7.083, 4.434, 23.081], [9.752, 9.688, 21.973], [9.379, 6.218, 19.826], [1.828, 7.14, 17.39], [7.023, 9.733, 19.739], [1.838, 7.936, 23.082], [7.09, 7.937, 23.073], [1.499, 4.025, 15.976], [8.326, 0.95, 21.492], [5.935, 2.688, 23.51], [0.333, 2.929, 17.169], [8.301, 8.1, 19.388], [3.076, 4.429, 21.501], [2.354, 9.576, 16.271], [1.83, 0.938, 23.089], [9.368, 2.81, 15.64], [4.27, 9.584, 19.807], [4.209, 7.9, 17.659], [7.245, 0.376, 17.623], [3.101, 7.754, 15.806], [0.682, 2.686, 23.512], [5.605, 4.434, 21.697], [3.029, 0.798, 19.396], [3.055, 4.637, 19.438], [4.5, 6.187, 21.98], [0.356, 4.434, 21.699], [5.944, 6.192, 23.502], [1.822, 9.638, 18.965], [9.534, 2.636, 19.926], [3.089, 7.939, 21.498], [5.604, 0.94, 21.697], [4.488, 2.688, 21.989], [9.667, 1.231, 17.746], [0.766, 10.413, 17.25], [4.256, 6.285, 19.796], [5.946, 9.685, 23.503], [1.68, 1.615, 18.25], [5.615, 7.938, 21.686], [6.713, 7.798, 18.148], [7.083, 0.939, 23.081], [7.121, 2.582, 19.195], [4.5, 9.688, 21.981], [5.702, 9.61, 18.176], [3.126, 2.689, 23.47], [2.888, 7.892, 19.268], [8.327, 4.428, 21.493], [8.349, 4.258, 19.384], [0.693, 6.19, 23.506], [4.252, 4.549, 17.792], [3.134, 9.69, 23.454], [3.995, 2.732, 19.822], [0.356, 0.941, 21.698], [3.075, 0.95, 21.503], [5.599, 6.132, 17.472], [9.707, 9.652, 16.207], [1.832, 4.434, 23.088], [8.377, 2.688, 23.461], [10.092, 7.35, 14.986], [0.367, 7.937, 21.689], [9.428, 7.506, 17.598], [8.34, 7.939, 21.488], [8.381, 0.904, 19.313], [0.372, 6.02, 18.286], [9.56, 9.64, 19.731], [0.692, 9.684, 23.505], [4.423, 0.871, 17.91], [2.022, 3.696, 13.524], [6.766, 5.205, 18.719], [1.663, 6.348, 19.809], [1.592, 2.818, 11.024], [3.183, 2.271, 12.294], [8.755, 7.922, 12.696], [8.038, 1.224, 15.938], [4.762, 9.647, 12.627], [1.225, 4.95, 11.945], [3.575, 0.912, 15.485], [10.35, 2.169, 13.715], [9.524, 4.505, 17.776], [5.431, 2.791, 18.106], [0.406, 9.192, 13.222], [5.122, 7.371, 15.368], [1.116, 1.343, 15.826], [8.221, 9.844, 12.529], [2.441, 9.255, 11.288], [4.513, 1.02, 13.352], [4.034, 3.575, 15.057], [2.807, 6.0, 14.91]]}, "run_times": ["melt and quench of 2 cells with the learned potential PET-MAD, 64 runs (164 atoms): 2,007 to 5,425 s each on 4 vCPUs (AMD EPYC, Intel Xeon).", "r²SCAN relaxation, 127 runs (164 atoms): 134 to 1,088 s each on 16 vCPUs (AMD EPYC, Intel Xeon).", "HSE06 single point, 4 runs (164 atoms): 428 to 749 s each on 16 vCPUs (AMD EPYC)."]}